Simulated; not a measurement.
{"formula": "Ca2LaIr9", "space_group": "R-3m", "property": "Bader charges", "method": {"name": "r²SCAN, with Bader's analysis of the density", "program": "our DFT code", "known_error": "In our tests on over 100 crystals, our DFT code's and VASP's mean charges of an element differed by 0.01 e in the median, and by about 0.3 e at most, in perchlorates, where our DFT code's match a calculation with all the electrons."}, "notes": ["Sites are numbered by element in the order of the structure's list, and are given only where an element's atoms differ by 0.05 e or more.", "A Bader charge is not an oxidation state: in a salt it's usually smaller, and in an alloy it also counts how the atoms share the space.", "Our own script averages the atoms' charges, and gives any maximum of the density on a bond between two like atoms of a non-metal or metalloid to those atoms.", "Electrons between the atoms, as in an electride, count as an atom's unless the density has a maximum there.", "The values leave out spin–orbit coupling."], "structure": {"cell": {"a": 5.343, "c": 25.991}, "sites": [["Ca", "6c", 0, 0, 0.1415], ["La", "3a", 0, 0, 0], ["Ir", "3b", 0, 0, 0.5], ["Ir", "6c", 0, 0, 0.3326], ["Ir", "18h", 0.1655, 0.8345, 0.4152]], "relaxed_in": "r²SCAN", "starting_structure": "a calculated one from the Alexandria database"}, "values": {"mean_charges_e": {"Ca": 1.39, "La": 1.66, "Ir": -0.49}, "charges_of_unlike_sites_e": {"Ir1": -0.68, "Ir2": -0.29, "Ir3": -0.53}, "mean_basin_volumes_Å3": {"Ca": 12.3, "La": 18.8, "Ir": 19.0}}, "ground_state": {"method": "r²SCAN", "program": "our DFT code", "energy_above_hull_meV_per_atom": 43, "magnetic_order": "none"}, "run_times": {"this_property": ["Our DFT code, r²SCAN single point with Bader charges (12 atoms, 500 k-points): 52 s on 4 vCPUs (Intel Xeon)."]}}